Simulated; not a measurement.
{"formula": "Li2CaMnCl6", "space_group": "R3", "property": "magnetocrystalline anisotropy and orbital moments", "method": {"name": "r²SCAN with spin–orbit coupling, in the projected form, by second variation", "program": "dft", "known_error": "On insulators with first-row d³ or high-spin d⁵ ions in our tests, it missed the measured anisotropy by up to 0.35 meV per magnetic atom. On eight of those in the DFT code, second variation missed by up to 0.13 meV, which was half of that crystal's measured value, and gave the wrong sign for one with a tiny anisotropy. r²SCAN has no unique form for spins that can tilt. On 60 random magnets with small cells, in the DFT code but with older PAW data and coarser k-meshes, the spin–orbit part in its multicollinear form, which we trust less, differed from the projected form's by a median of 21%, and had the other sign for 6. In the projected form, second variation came within 10% of self-consistent runs for 56 of the 58 of those that had both."}, "notes": ["These values belong to the calculated collinear order, which may well not be the real one, and another order would have others.", "The anisotropy is for 0 K, and includes the dipolar energy. We haven't tested the orbital moments against measurements.", "The remaining notes are on the crystal's structure and ground state.", "In our tests on five chlorides and bromides, the gap in r²SCAN with a U was up to 1.5 eV too narrow.", "r²SCAN+U can choose the wrong magnetic order, or give one to a crystal that really has none."], "caution": "Some of these results are doubtful; see the notes after them.", "values": {"anisotropy_constant_MJ_per_m3": -0.0022, "anisotropy_energy_meV_per_magnetic_atom": -0.0031, "easy_plane_at_right_angles_to": "c", "direction_is_clear_of_the_known_error": false, "spin_magnetisation_T": 0.27, "orbital_moments_μB": {"spins along c": {"Mn": 0.004}, "spins along a": {"Mn": 0.004}}}, "structure": {"cell": {"a": 6.51, "c": 17.919}, "sites": [["Li", "3a", 0, 0, 0], ["Li", "3a", 0, 0, 0.4978], ["Ca", "3a", 0, 0, 0.197], ["Mn", "3a", 0, 0, 0.6942], ["Cl", "9b", 0.0105, 0.3435, 0.7638], ["Cl", "9b", 0.0218, 0.7072, 0.6016]], "relaxed_in": "r²SCAN+U (U = 1.7 eV on Mn)", "starting_structure": "a calculated one from the Alexandria database"}, "ground_state": {"method": "r²SCAN+U", "program": "dft", "energy_above_hull_meV_per_atom": 22, "magnetic_order": "ferromagnetic", "kind_of_order_is_decided_in_this_method": false}, "notes_on_the_results": {"notes": ["Spin–orbit coupling is added to the collinear state by second variation. In r²SCAN the spin moments within atomic spheres are Mn 4.47 μB. This calculation leaves out the U, so its moments and gap differ from the ground state's. Without spin–orbit coupling, and on a rough k-mesh, the gap is about 3.9 eV.", "The spins come out lying in the plane at right angles to c. Along c they cost 0.0031 meV per magnetic atom more, so K = −0.0022 MJ/m³. K is less than semilocal functionals usually miss by in an insulator, so which direction is easier isn't settled.", "In meV per magnetic atom, the energy along a less that along c is made of −0.0001 from spin–orbit coupling in second variation and −0.0029 from the dipolar fields between the atoms (without a sample's shape). Half the change in each element's spin–orbit energy is Li +0.0000, Ca −0.0002, Mn +0.0002, Cl −0.0001. That splits what two elements cause together equally between them, and would add up to the first part if second order were exact.", "Orbital moments are means over a site's atoms, projected on orthogonalised (Löwdin) atomic orbitals, in second variation, and positive where parallel to the atom's spin.", "The anisotropy field 2|K|/M would be 0.0211 T, but no field, magnetic hardness or energy product is given as a value, since K's sign isn't settled.", "The dipolar part is summed over the spin density of the run without spin–orbit coupling. It leaves out each atom's field on itself, taking an atom to be all the points that lie nearest to it. With touching spheres as the atoms, it would be −0.0025 meV per magnetic atom, in place of −0.0029.", "In its projected form, r²SCAN sees the spin density only along the direction that is being tested, so a tilt of the spins away from that direction has no exchange field.", "The finest k-mesh has 400 points, with a smearing of 0.05 eV. The directions are compared by their free energies at that smearing. The PAW data and the cutoff, of 528 eV, are the defaults of the DFT code.", "The remaining notes are on the crystal's structure and ground state.", "The magnetic order is undecided, since the lowest states are too close to rank with confidence.", "The gap depends on the order: in r²SCAN+U and on the same k-points, another state, with opposed spins and no net moment, has a gap that is 0.06 eV wider."]}, "run_times": {"this_property": ["r²SCAN single point (10 atoms, 50 k-points, spin-polarised): 10 s on 4 vCPUs (Intel Xeon).", "NumPy and SciPy, dipolar sum over the spin density: 6 s on 4 vCPUs (Intel Xeon).", "r²SCAN single point with force-theorem magnetic anisotropy, continued from the converged state, 2 runs (10 atoms, 50 k-points, spin-polarised): 28 s and 84 s (400-point k-mesh for the non-self-consistent bands) on 4 vCPUs (Intel Xeon).", "Together these used 8.5 vCPU-minutes."]}}